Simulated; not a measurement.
{"formula": "Ni2Pt6Au", "space_group": "C2/m", "property": "orbital make-up of the electronic states", "method": {"name": "r²SCAN, with Löwdin's projections of the states", "program": "our DFT code", "known_error": "In our tests on 61 crystals, our DFT code and VASP agreed within 0.05 eV on a centre and 1 point on a share nine times in ten, but another choice of orbitals often changes a share by 10 to 60% of itself, and typically moves a centre by 0.1 eV, or by 0.3 for an early metal's d and 0.7 for a metal's p."}, "notes": ["Our DFT code projects the states on free atoms' orbitals, made orthogonal by Löwdin's method, and our own script averages over energy, so counts and shares are approximate.", "A shell's centre is the mean energy of the middle 80% of its filled states, over all its element's atoms, and its marks are the means around their 10% and 90% points. Its count includes its share of the bonds, so a formally empty shell has one too.", "Energies are from the Fermi level, and states are counted down to −12 eV. A shell may have gaps between its marks, so its centre is a mean and needn't be a level. Weight in a distant band can pull a mark far out, and the centre too.", "Densities of states are of both spins, and are converged to about 5%, except beside narrow peaks and in dips. Those at the Fermi level are averaged over about 0.1 eV, so beside a steep edge they take in its tail.", "The rest of the states lies in shells that aren't named, such as most elements' outer s, or in no orbital, as between the atoms. Most metals' empty p shells aren't projected on, so their neighbours' counts and shares take in part of that weight.", "These states are calculated without spin–orbit coupling, which would split Au 5d and Pt 5d.", "The remaining notes are on the crystal's structure and ground state.", "r²SCAN can give a metal moments that are too large, or that the real one lacks, and can choose the wrong order."], "values": {"filled_shells": {"Ni 3d": {"electrons_per_atom": 8.6, "centre_eV": -2.58, "lower_mark_eV": -4.7, "upper_mark_eV": -1.0}, "Pt 5d": {"electrons_per_atom": 9.0, "centre_eV": -3.38, "lower_mark_eV": -6.1, "upper_mark_eV": -0.8}, "Au 5d": {"electrons_per_atom": 9.7, "centre_eV": -4.58, "lower_mark_eV": -6.6, "upper_mark_eV": -1.6}}, "states_at_the_fermi_level_per_eV_per_atom": 0.64, "mean_states_per_eV_per_atom_in_ranges_from_the_fermi_level": {"−1.5 to 0 eV": 1.25, "−0.3 to 0 eV": 0.69, "0 to 0.3 eV": 0.71, "0 to 1.5 eV": 0.57}, "shares_at_the_fermi_level_percent": {"Pt 5d": 72, "Ni 3d": 13, "Au 5d": 4, "the rest": 12}, "states_at_the_fermi_level_per_eV_per_atom_of_its_element": {"Ni 3d": 0.37, "Pt 5d": 0.68, "Au 5d": 0.21}}, "structure": {"cell": {"a": 13.68, "b": 2.753, "c": 9.349, "beta": 130.73}, "sites": [["Ni", "4i", 0.3319, 0, 0.6605], ["Pt", "4i", 0.0278, 0, 0.7328], ["Pt", "4i", 0.2961, 0, 0.9241], ["Pt", "4i", 0.3578, 0, 0.4073], ["Au", "2a", 0, 0, 0]], "relaxed_in": "r²SCAN", "starting_structure": "a calculated one from the Alexandria database"}, "ground_state": {"method": "r²SCAN", "program": "our DFT code", "energy_above_hull_meV_per_atom": 55, "magnetic_order": "antiferromagnetic"}, "notes_on_the_results": {"notes": ["Within 1.5 eV of the Fermi level the density of states, per eV and atom and averaged over about 0.1 eV, is highest (1.77) at the lower end of that range. Within 1.5 eV of the Fermi level it is lowest (0.29) at the upper end of that range."]}, "run_times": {"this_property": ["Our DFT code, r²SCAN single point with density of states (18 atoms, 507 k-points, 2,880-point k-mesh for the density of states, spin-polarised): 9.6 min on 16 vCPUs (Intel Xeon)."]}}